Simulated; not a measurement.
{"property": "core-level binding energies and their shifts (XPS)", "surface": "GaN(10-10), with one NH₂ on each top Ga and one H on each top N", "species": "What this step leaves on the surface.", "step": "Surface group's replacement, on GaN(10-10), with one NH₂ on each top Ga and one H on each top N: N₂H₄ replaces a surface NH₂ with NHNH₂, releasing NH₃", "equation": "NH₂* + N₂H₄ → NHNH₂* + NH₃", "notation": "A star marks what is bound to the surface.", "molecules": ["N₂H₄, hydrazine", "NH₃, ammonia"], "structure_from": "r²SCAN+rVV10 in our DFT code relaxed it, after a search with a learned potential. In that functional the step's energy is -0.21 eV, where a negative one is downhill. That doesn't show that the step occurs, and the product may have lower forms.", "series": ["Core levels after a step on several surfaces: N₂H₄ replaces a surface NH₂ with NHNH₂, releasing NH₃, changing the surface", "Core levels after a step on GaN(10-10), with one NH₂ on each top Ga and one H on each top N: HY replaces a surface NH₂ with Y, releasing NH₃, changing the molecule HY"], "slab": "The slab was cut from the bulk crystal, with 4 bilayers and the same ending on its back. That and the lowest 2 bilayers are held. The best arrangements from annealing with the learned potential PET-MAD-S were at most 0.01 eV lower in DFT. Here its cell has 48 Ga, 61 N and 37 H in all, on 0.99 nm², which makes 1.01 of the added species per nm².", "definition": "A binding energy is the energy that takes one electron out of that atom's core shell, with the other electrons relaxed and the nuclei held, as in the main line of an X-ray photoelectron spectrum (XPS). It counts from the clean face's vacuum level, with the substrate's own lines held where they are on the clean face, as spectra are aligned in practice. A measured spectrum counts from the sample's Fermi level, and so lies several eV lower, so it's the distances between the lines here, the substrate's included, that compare with one. A shift is this line less the other, so that a positive one is a higher binding energy. Its initial-state part is the change in the depth of the shell's Kohn–Sham level without a hole, and its final-state part is the rest, which is negative where the hole is better screened. Satellites, multiplets and vibrations are left out.", "method": "Plane-wave PAW DFT in VASP 6.6.1, in r²SCAN, HSE06 and PBEsol, all on that one structure, with a cutoff of 450 eV, real-space projectors, Gaussian smearing of 0.05 eV, the Γ point, and the Coulomb kernel cut off across the vacuum. The PAW files are Ga_d, N_GW and H. Each energy is the difference of two self-consistent total energies, with and without the hole (ΔSCF). The hole is spherical and has no spin, and the rest of the core is frozen. The runs have no spin. The electron leaves the slab. Our own classical correction turns the thin slab, with a hole in every cell, into a thick solid with one hole. It treats the hole as a charge in a layered dielectric (after Komsa and Pasquarello, Phys. Rev. Lett. 110, 095505, 2013), whose permittivity is the slab's own answer to a field in r²SCAN. With a hole the bands' fillings are held, with few or no empty bands, so VASP's warnings of too few bands and of their order are expected. The energy is minimised until a step gains under 3 meV, or for at most 16 steps (twice, if those still gain over 30), in PBEsol from the ground state's orbitals, and then in each other functional from the last one's. That aims at the state which grows out of the ground state, though where the hole pulls an empty level down, electrons can drift into it. Charges are Bader's, from critic2, and count the hole's own. They're only a rough guide to a shift, since a hole makes its atom's basin swell, and the border between two atoms of one element moves easily. So a species' gain of Bader electrons overstates what the hole draws from the slab, most of all where its atom is bonded to the surface. A bond here is a distance within about 0.4 Å of the sum of two covalent radii.", "scale": "The calculation gives only differences, so each functional is made to match one measured line of each element, which no shift depends on: N 1s at 405.52 eV in NH3 gas (as given by Jana and Herbert, 2023); Ga 2p3/2 at 1116.4 eV from the Fermi level in gallium (as given by the X-Ray Data Booklet), with HSE06 made to match r²SCAN on GaMe3 gas instead. ", "known_errors": "Our lab check was on OH, water and small molecules on oxides, half of them on TiO₂. r²SCAN missed 14 measured shifts between two lines of one element in one sample by 0.30 eV on average, or 11% of their mean size (HSE06 by 0.31 eV and PBEsol by 0.29 eV), and by 1.1 at most, and had the right sign in 14 of the 14 of 0.2 eV or more. It missed 4 distances between lines of unlike elements by 0.34 eV on average, or 0.16% (HSE06 by 0.26 eV and PBEsol by 0.53 eV), and by 0.5 at most. That met our own marks. It had no case like this one, with such a species on this sort of substrate, so these values' errors may be larger. The scale of Ga is set in a metallic crystal, and carries over to other materials less well. On such scales r²SCAN's binding energies of gases were off from measurements by -0.1 to +0.1 eV for Sn, -1.2 to -0.3 eV for Ti, -1.1 to -0.3 eV for Cr, +0.3 to +0.4 eV for Fe and +0.2 to +0.9 eV for Co (at most 0.3%), and no other element was tested. A distance between such a line and another element's has that error too, and shifts between like compounds should be surer. On the molecules by which we chose the PAW files, r²SCAN's shifts differed on average from those of all-electron PySCF, whose whole core relaxes, by 0.04 eV for N (1%; 8 molecules; 0.02 eV in the final-state part alone) and 0.04 eV for Ga (2%; 4 molecules; 0.29 eV in the final-state part alone). In tests on a few insulators and semiconductors, a line moved by 0.03 eV on average and 0.16 at most with the holes twice as far apart, at the same coverage (21 holes, in PBEsol); by 0.03 eV on average and 0.10 at most with a thicker slab (9 holes, in PBEsol); by 0.01 eV on average and 0.08 at most with a finer k-mesh (15 holes, in PBEsol); by 0.03 eV on average and 0.13 at most with a cutoff of 600 eV and exact projectors (9 holes, in r²SCAN). Between our thin slabs of one compound, the distance of the substrate's own lines from each other varies by up to about 0.4 eV (0.7 in SrTiO₃). No shift of a surface species from a free molecule was checked against measurements, and such a one also has the error of the face's vacuum level. The lines are for this coverage, and include the field of the species in the other cells. In three PBEsol tests outside metals, a quarter of the coverage moved a line by 0.14 to 0.37 eV, or 14 to 27% of the species' change to the vacuum level. A line also depends on its structure: bonds 0.02 Å shorter moved one molecule's Hf 4f by 0.22 eV.", "substrate": {"about": "Its own lines are of a hole on one atom near the clean slab's middle, which is only 6 Å under its outermost atoms, moved by their initial-state shifts to the mean of that element's atoms there.", "binding_energy_eV": {"Ga 2p3/2": {"r²SCAN": 1121.02, "HSE06": 1121.1, "PBEsol": 1120.82}, "N 1s": {"r²SCAN": 401.07, "HSE06": 401.18, "PBEsol": 401.23}}, "electronic_permittivity_in_the_slab's_middle_in_r²SCAN": 5.3, "change_of_the_vacuum_level_from_the_clean_face's_in_r²SCAN_eV": -0.18}, "lines": [{"line": "N 1s", "atom": "N1", "which_is": "N in H3N2, bonded to H and N, and to Ga of the surface", "atoms_like_it_with_itself": 1, "bond_lengths_ang": {"H": [1.02], "N": [1.44], "surface Ga": [1.89]}, "hydrogen_bonds": ["accepted from N, 2.13 Å from the H"], "height_over_the_clean_face's_outermost_heavy_atom_ang": 0.1, "binding_energy_eV": {"r²SCAN": 402.78, "HSE06": 402.83, "PBEsol": 402.86}, "shifts": [{"from": "the substrate's own line", "eV": {"r²SCAN": 1.71, "HSE06": 1.65, "PBEsol": 1.62}, "initial-state_part_in_r²SCAN_eV": 0.35, "final-state_part_in_r²SCAN_eV": 1.36}, {"from": "free N2H4's N bonded to 2 H and N", "eV": {"r²SCAN": -3.18, "HSE06": -3.16, "PBEsol": -3.15}, "initial-state_part_in_r²SCAN_eV": -0.55, "final-state_part_in_r²SCAN_eV": -2.63}], "in_r²SCAN": {"bader_charge_without_and_with_the_hole_e": [-0.93, -0.88], "species'_gain_of_bader_electrons_with_the_hole": 0.33, "correction_for_the_hole's_images_already_included_eV": 3.7}}, {"line": "N 1s", "atom": "N2", "which_is": "N in H3N2, bonded to 2 H and N", "atoms_like_it_with_itself": 1, "bond_lengths_ang": {"H": [1.01, 1.03], "N": [1.44]}, "hydrogen_bonds": ["accepted from N, 1.91 Å from the H", "donated to N, 2.10 Å from the H"], "height_over_the_clean_face's_outermost_heavy_atom_ang": 0.5, "binding_energy_eV": {"r²SCAN": 403.82, "HSE06": 403.89, "PBEsol": 403.81}, "shifts": [{"from": "the substrate's own line", "eV": {"r²SCAN": 2.75, "HSE06": 2.7, "PBEsol": 2.58}, "initial-state_part_in_r²SCAN_eV": 0.87, "final-state_part_in_r²SCAN_eV": 1.88}, {"from": "free N2H4's N bonded to 2 H and N", "eV": {"r²SCAN": -2.13, "HSE06": -2.1, "PBEsol": -2.19}, "initial-state_part_in_r²SCAN_eV": -0.02, "final-state_part_in_r²SCAN_eV": -2.11}], "in_r²SCAN": {"bader_charge_without_and_with_the_hole_e": [-0.86, -0.95], "species'_gain_of_bader_electrons_with_the_hole": 0.26, "correction_for_the_hole's_images_already_included_eV": 3.77}}, {"line": "Ga 2p3/2", "atom": "Ga3", "which_is": "surface Ga bonded to 3 N, and to N of the species", "atoms_like_it_with_itself": 1, "bond_lengths_ang": {"N": [1.95, 1.95, 1.95], "species N": [1.89]}, "height_over_the_clean_face's_outermost_heavy_atom_ang": -1.8, "binding_energy_eV": {"r²SCAN": 1121.13, "HSE06": 1121.2, "PBEsol": 1120.93}, "shifts": [{"from": "the substrate's own line", "eV": {"r²SCAN": 0.1, "HSE06": 0.1, "PBEsol": 0.11}, "initial-state_part_in_r²SCAN_eV": -0.12, "final-state_part_in_r²SCAN_eV": 0.22}], "in_r²SCAN": {"bader_charge_without_and_with_the_hole_e": [1.64, 1.97], "correction_for_the_hole's_images_already_included_eV": 3.46}}], "agreement_of_the_functionals": {"shifts_whose_sign_they_agree_on": 5, "shifts_whose_sign_they_disagree_on": 0, "their_mean_span": "0.08 eV, or 4% of the shifts' mean size"}, "clean_face's_top_atoms'_binding_energies_in_r²SCAN_eV": ["N bonded to 2 H and Ga, 0.0 Å deep: 401.96", "Ga bonded to 4 N, 1.7 Å deep: 1121.12", "N bonded to H and 3 Ga, 1.8 Å deep: 401.97", "N bonded to 4 Ga, 2.7 Å deep: 401.12", "Ga bonded to 4 N, 2.7 Å deep: 1121.24"], "structure": {"about": "In Å, with z along the outward normal. The atoms with lines are numbered, and the rest of the species and the slab's nearest atoms follow.", "cell_ang": [[10.845, 0.0, 0.0], [-4.937, 9.095, 0.0], [0.0, 0.0, 25.0]], "atoms": ["N1 0.00 0.00 0.00", "N2 0.19 -1.36 0.44", "Ga3 -0.22 0.31 -1.85", "H -0.73 0.45 0.55", "H -0.73 -1.82 0.51", "H 0.62 -1.35 1.35", "H 1.11 -2.20 -1.01", "N 1.47 0.52 -2.80", "N -1.32 -0.99 -2.80", "N -1.14 2.03 -1.96", "N -2.75 -1.83 -0.08", "H 1.98 0.75 0.20", "H -2.86 -1.09 0.61", "H -1.32 2.41 -1.03", "H -1.63 -3.68 -1.01", "H -3.45 -2.53 0.15", "N 1.34 -2.53 -1.97", "N 2.87 1.17 -0.09", "Ga -0.38 -2.68 -2.84", "Ga 2.40 -1.17 -2.83", "Ga 2.58 1.81 -1.84", "Ga -3.01 -1.22 -1.85", "Ga -1.62 -0.43 -4.64", "Ga 1.17 1.09 -4.63", "Ga -2.86 1.87 -2.84", "Ga -0.07 3.39 -2.84", "N -1.46 -4.04 -1.96", "H 2.55 -4.19 0.60"]}, "run_times": ["the ground state of a slab in VASP, in PBEsol and then r²SCAN and then HSE06, with its answer to a field (146 atoms): 2,495 s on 16 vCPUs (AMD EPYC).", "a core hole of a slab in VASP, in PBEsol and then r²SCAN and then HSE06, 3 runs (146 atoms): 1,402 to 1,888 s each on 16 vCPUs (AMD EPYC, Intel Xeon)."]}